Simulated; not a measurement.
{"formula": "LiMgVO4", "space_group": "Cmcm", "property": "relaxed structure and ground state", "method": {"name": "r²SCAN+D3", "program": "dft", "in_general": "The crystal is relaxed with density functional theory in a plane-wave PAW code, using r²SCAN+D3, with spin. That is r²SCAN, a meta-GGA functional, with the D3(BJ) correction for dispersion forces. DFT starts from a learned potential's guess (PET-MAD or PET-OMat) where that lies near the starting structure, and from the starting structure too where the guess goes far. A few collinear magnetic orders are tried wherever a moment survives, and the relaxation keeps the starting symmetry unless such an order lowers it. All this is at 0 K, for perfectly ordered crystals, without zero-point energy, spin–orbit coupling or a Hubbard U. D3 adds an attraction between pairs of atoms, whose strength goes by their elements and their numbers of neighbours. It is used with Becke–Johnson damping and without its three-body term. D4 has one, but its pair terms differ too, since they depend on charges and have other fitted numbers. In the binding between layers, chains or molecules, that difference outweighed the triples in about half of 38 crystals that we compared. For some elements the pairs' strength can change abruptly with the number of neighbours, which put steps of up to 75 meV per atom in the energies of their measured crystals as we scaled the cells. Such steps turned up with Cr, Mn, Fe, Co, Ni, Ge, Mo, Tc, Ru, Pd, In, Sn, W, Re, Tl and Pb, though seldom with some of them."}, "structure": {"cell": {"a": 5.597, "b": 8.533, "c": 6.183}, "sites": [["Li", "4c", 0, 0.3379, 0.25], ["Mg", "4a", 0, 0, 0], ["V", "4c", 0, 0.6453, 0.25], ["O", "8f", 0, 0.241, 0.5286], ["O", "8g", 0.245, 0.5189, 0.25]], "relaxed_in": "r²SCAN+D3", "starting_structure": "a measured one from the Crystallography Open Database", "before_relaxation": {"space_group": "Cmcm", "cell": {"a": 5.628, "b": 8.612, "c": 6.238}, "sites": [["Li", "4c", 0, 0.3359, 0.25], ["Mg", "4a", 0, 0, 0], ["V", "4c", 0, 0.649, 0.25], ["O", "8f", 0, 0.2416, 0.5314], ["O", "8g", 0.2474, 0.5191, 0.25]]}}, "values": {"volume_Å3_per_atom": 10.55, "density_g_per_cm3": 3.29, "formation_energy_eV_per_atom": -2.756, "band_gap_eV": 3.78, "least_direct_gap_eV": 3.94, "magnetic_order": "none"}, "measured": ["Measured at 293 K: a = 5.628 Å, b = 8.612 Å and c = 6.238 Å (European Journal of Solid State and Inorganic Chemistry 25, 609, 1988; COD 4030193). The relaxed volume is 2.3% smaller. In the measured cell, the relaxed fractional coordinates put every atom within 0.04 Å of its measured place."], "notes_on_the_results": {"notes": ["Relaxed LiMgVO₄: space group Cmcm, 14 atoms in the primitive cell, 10.55 Å³ per atom, 3.29 g/cm³", "Neighbours: Li has 4 O (2 at 1.91 and 2 at 2.07 Å) [LiO₄, with angles of 83, 109 and 129°]. Mg has 6 O (2 at 2.06 and 4 at 2.11 Å) [MgO₆ octahedron, angles 85 to 95°]. V has 4 O (2 at 1.68 and 2 at 1.74 Å) [VO₄ tetrahedron, angles 104 to 111°]. O1 has 1 V at 1.68 Å, 1 Li at 1.91 Å and 1 Mg at 2.06 Å. O2 has 1 V at 1.74 Å, 1 Li at 2.07 Å and 2 Mg at 2.11 Å. The shortest Li–V distance is 2.62 Å, Mg–Mg 3.09 Å, Li–Mg 3.27 Å, Mg–V 3.40 Å and V–V 3.96 Å.", "Formation energy: −2.756 eV per atom, from bcc Li (space group Im-3m), hcp Mg (space group P6_3/mmc), bcc V (space group Im-3m) and O₂ molecules.", "Magnetism: no moments survive from a start with parallel spins.", "Band gap (r²SCAN+D3): 3.78 eV, indirect, from the zone-boundary point k = (0, 1, 0) to Γ. The least direct gap is 3.94 eV, at the zone-boundary point k = (0, 1, 0). Here k is in the reciprocal axes of the conventional cell."]}, "run_times": {"this_calculation": ["r²SCAN+D3 single point, 2 runs (14 atoms): 7 s (60 k-points, spin-polarised) and 7 s (288 k-points) on 4 vCPUs (AMD EPYC).", "r²SCAN+D3 relaxation (14 atoms, 60 k-points, 7 steps): 9 s on 4 vCPUs (AMD EPYC).", "r²SCAN+D3 single point with band energies, 2 runs (14 atoms, 60 k-points): 4 s (bands at 8 k-points) and 7 s (bands at 91 k-points) on 4 vCPUs (AMD EPYC).", "s-dftd3, D3 dispersion energies at several volumes (14 atoms): 1 s on 4 vCPUs (AMD EPYC).", "Together these used 2.3 vCPU-minutes."]}}